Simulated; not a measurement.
{"property": "binding energies and charge levels of a defect pair", "host": "In₀.₅Ga₀.₅As, with In and Ga in alternate (001) planes (the real alloy is mostly random)", "formula": "InGaAs2", "space_group": "P-4m2", "defect": "C on a site of As next to Si on a site of Ga", "symbol": "C_As–Si_Ga", "method": "The defects' values and the gaps are calculated by DFT, and not measured. The main ones are the hybrid HSE06's, with r²SCAN's beside them where those were obtained. The program is the DFT code, a plane-wave PAW code, at 420 eV, with one mean-value k-point in each supercell. In every functional the cell is held at r²SCAN's lattice, and the host's sites and the distances between them are r²SCAN's. At each charge r²SCAN relaxed many starts in the small cell (sites, bonds made or broken, spins and random moves), and the best of those in the main cell. HSE06 then relaxed the best few at the charges that might be stable, with further starts where a carrier might settle on one atom. In the main cell the lowest states' energies add r²SCAN's change from that k-point to a 2×2×2 mesh. Charged cells have Kumagai and Oba's correction (Phys. Rev. B 89, 195205), by our own code, with the static permittivity. Band edges are the perfect crystal's in the same functional, a hybrid's from a coarse mesh plus r²SCAN's change to a fine one, and they aren't shifted to the measured gap. As a check of the size, r²SCAN's lowest structures were relaxed again in the large cell. There is no spin–orbit coupling, dispersion term or vibrational energy. Each run's spin is collinear and fixed. Open shells with no net spin were tried only on dangling bonds in a covalent crystal, or where some moments had turned over by themselves. Holes on separate anions were mostly tried only with parallel spins, so their net spin is undecided.", "known_error": "Against 60 measured levels of pairs, most of them in Si and none a deep one in an oxide, this method's HSE06 missed by 0.09 eV on average and by at most 0.42, so close levels or spins may be in the wrong order, and 14 of the 60 came out metastable or at or beyond a band's edge. Against 18 measured binding energies HSE06 missed by 0.21 eV on average and by at most 0.74, nearly always binding too strongly. Other functionals' values weren't checked against measurements. Levels in wide-gap oxides and nitrides are probably less sure, since they move with the share of exact exchange. The large cell moved about 95% of r²SCAN's levels and bindings by 0.09 eV or less, though it tends to move a layered host's further. Searching 61 defects again, with three times the random moves, found a lower state in HSE06 for 5 of them, by 0.2 to 0.5 eV, and at 7 of 183 stable charges.", "definitions": "The two parts are nearest neighbours of their kinds of site, and an interstitial lies beside its partner or on an atom beside it. A binding energy is the separate parts' energy less the pair's, so it's positive where they attract. At a fixed charge the parts share it in the cheapest way that their counted states allow, which may leave a hole (h⁺) or an electron (e⁻) to the crystal. At a given Fermi level each has its own stable charge, and electrons come and go at that level. A neutral defect is the lowest of its neutral state and its charged ones with their carriers given to the crystal, at the band's edge or self-trapped. Each charge has the lowest sites, shape and spin that were found for it, so a level may join states on unlike sites. Levels are thermodynamic. Stable charges, structures and unlabelled values are HSE06's. A level at or just beyond an edge is of a localised state, and may lie inside the real gap, above all where HSE06's is too narrow. Another functional's values are for the same charges, from its own valence band, and may lie outside its own gap. They're left out where no such state was obtained in it, or its lowest isn't counted. A state isn't counted if a carrier has over 30% of its weight spread on the far half of the atoms, so shallow, hydrogen-like levels are missing, and such a donor or acceptor shows as charged across the gap. Nor is one in which the host breaks down at an extreme charge, by joining its anions with more holes than the parts bring or by further atoms leaving their sites, though most that have a milder charge's shape do count, as do most pairs with v_O at +2. Such states weren't searched in full. A state's energy is its cell's less the perfect cell's, with its electrons exchanged at the valence band's top and no reservoir for its atoms. Its nearest atoms are in Å from its middle. An atom's moment is the spin in its share of the cell, which can be a neighbour's dangling bond's. A small v is a vacancy.", "notes_with_values_in_HSE06_unless_they_name_another_method": ["Some of these results are doubtful; see the notes after them."], "band_gap_eV": {"HSE06": 0.63, "r2SCAN": 0.29}, "binding_energies": {"at_fixed_charge": [{"reaction": "C_As(-1) + Si_Ga(+1) → C_As–Si_Ga(0)", "binding_eV": {"HSE06": 0.51, "r2SCAN": 0.51, "r2SCAN_in_the_large_cell": 0.51}}], "by_fermi_level_in_HSE06": [{"fermi_level": "the valence band's top", "reaction": "C_As(-1) + Si_Ga(+1) → C_As–Si_Ga(0)", "binding_eV": {"HSE06": 0.51}}, {"fermi_level": "mid-gap", "reaction": "C_As(-1) + Si_Ga(+1) → C_As–Si_Ga(0)", "binding_eV": {"HSE06": 0.51}}, {"fermi_level": "the conduction band's bottom", "reaction": "C_As(-1) + Si_Ga(+1) → C_As–Si_Ga(0)", "binding_eV": {"HSE06": 0.51}}], "between_neutral_defects_in_HSE06": {"binding_eV": {"HSE06": 1.14}, "with_their_carriers_in_the_crystal": ["C_As(-1)", "Si_Ga(+1)"]}, "further_apart_in_r2SCAN": {"charge": 0, "about": "Some pairings beyond nearest neighbours, on the nearest pair's kinds of site, each relaxed once at its spin, with no search. A negative energy means that it's bound more strongly.", "pairings": [{"sites_apart_Å": 4.84, "energy_above_the_nearest_pair_eV": {"r2SCAN": 0.25}}, {"sites_apart_Å": 5.01, "energy_above_the_nearest_pair_eV": {"r2SCAN": 0.25}}]}}, "stable_charges_in_HSE06": [0], "charge_transition_levels": [], "parts_alone": {"C_As": {"stable_charges_in_HSE06": [-1], "charge_transition_levels": []}, "Si_Ga": {"stable_charges_in_HSE06": [1], "charge_transition_levels": []}}, "states": [{"method": "HSE06, with r²SCAN's change to the finer mesh in its energy", "charge": 0, "stable_for_fermi_levels_eV": [0.0, 0.63], "net_spin_μB": 0, "structure": "One C lies on a 4-fold site of As, with 1 Si at 1.89 Å, 1 Ga at 2.09 Å and 2 In at 2.28 to 2.29 Å. One Si lies 0.41 Å from a 4-fold site of Ga, with 1 C at 1.89 Å and 3 As at 2.46 to 2.47 Å. Those two atoms are 1.89 Å apart.", "energy_eV": {"HSE06": 7756.889}, "of_which_Kumagai_Oba_correction_eV": 0, "nearest_atoms": ["C -0.79 0.00 -0.52", "Si 0.79 0.00 0.52", "Ga -2.58 0.00 0.57", "In -0.88 1.78 -1.95", "In -0.88 -1.78 -1.95", "As 1.07 -1.95 1.99", "As 1.07 1.95 1.99", "As 2.99 0.00 -0.60"]}], "search": {"charges_tried": [-2, -1, 0, 1, 2], "r2SCAN_relaxations_in_the_small_cell": 279, "r2SCAN_relaxations_in_the_main_cell": 14, "HSE06_relaxations": 1}, "host_crystal": {"lattice": "relaxed in r²SCAN", "primitive_cell_Å": ["4.1527 0.0000 0.0000", "0.0000 4.1527 0.0000", "0.0000 0.0000 5.9236"], "atoms_Å": ["In 0.0000 0.0000 0.0000", "Ga 2.0764 2.0764 2.9618", "As 0.0000 2.0764 1.5987", "As 2.0764 0.0000 4.3249"], "static_permittivity_in_r2SCAN_xx_yy_zz": [13.7, 13.7, 13.3], "supercells": {"small": {"atoms": 64, "nearest_image_Å": 11.7}, "main": {"atoms": 216, "nearest_image_Å": 17.6, "matrix": [[3, -3, 0], [3, 3, 0], [0, 0, 3]], "k_point": [0.23, -0.23, -0.25]}, "large": {"atoms": 408, "nearest_image_Å": 24.2}}}, "notes_on_the_results": {"notes_with_values_in_HSE06_unless_they_name_another_method": ["C_As–Si_Ga(0) is metastable: in r²SCAN the same atoms are 0.18 eV lower as another defect, which isn't counted and wasn't itself searched. There: One C lies 0.39 Å from a 4-fold site of As, with 1 Si at 1.89 Å, 1 Ga at 2.09 Å and 2 In at 2.29 to 2.31 Å. One Si lies 0.38 Å from a 4-fold site of In, with 1 C at 1.89 Å and 3 As at 2.46 to 2.48 Å. One In lies 0.45 Å from a 4-fold site of Ga, with 1 C at 2.31 Å and 3 As at 2.66 to 2.71 Å."]}, "run_times": ["search of many r²SCAN relaxations, four at a time, in the small cell, 9 runs (64 atoms): 1,408 to 3,118 s each on 16 vCPUs (AMD EPYC, Intel Xeon).", "r²SCAN relaxation, in the main cell, 17 runs: 7 to 25 s each on one H100.", "HSE06 band edges, in the primitive cell (4 atoms): 13 s on 32 vCPUs (AMD EPYC).", "r²SCAN band edges, in the primitive cell, 2 runs (4 atoms): 5 to 14 s each on 32 vCPUs (AMD EPYC).", "HSE06 relaxation, in the main cell, 2 runs: 20 to 22 s each on one H100.", "r²SCAN single point, in the main cell on 2×2×2 k-points, 9 runs: 12 to 23 s each on one H100.", "r²SCAN single point, in the main cell: 6 s on one H100.", "r²SCAN relaxation, in the large cell, 2 runs: 15 to 20 s each on one H100."]}